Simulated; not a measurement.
{"formula": "PbO", "space_group": "P2_12_12_1", "property": "orbital make-up of the electronic states", "method": {"name": "r²SCAN, with Löwdin's projections of the states", "program": "our DFT code", "known_error": "In our tests on 61 crystals, our DFT code and VASP agreed within 0.05 eV on a centre and 1 point on a share nine times in ten, but another choice of orbitals often changes a share by 10 to 60% of itself, and typically moves a centre by 0.1 eV, or by 0.3 for an early metal's d and 0.7 for a metal's p."}, "notes": ["Our DFT code projects the states on free atoms' orbitals, made orthogonal by Löwdin's method, and our own script averages over energy, so counts and shares are approximate.", "A shell's centre is the mean energy of the middle 80% of its filled states, over all its element's atoms, and its marks are the means around their 10% and 90% points. Its count includes its share of the bonds, so a formally empty shell has one too.", "What a shell has below the lowest energy that is counted, as in the 2s bands of N, O and F, is left out, so its count can be short.", "Energies are from the valence-band top, and states are counted down to −12 eV, or −17 for Pb 6s. A shell may have gaps between its marks, so its centre is a mean and needn't be a level. Weight in a distant band can pull a mark far out, and the centre too.", "The shares of the highest filled and the lowest empty state are means over any states that are degenerate with them. Those within 0.3 eV can differ, since a flatter band nearby can outweigh that state.", "The rest of the states lies in shells that aren't named, such as most elements' outer s, or in no orbital, as between the atoms.", "These states are calculated without spin–orbit coupling, which would split Pb 6p.", "The remaining notes are on the crystal's structure and ground state.", "The gap in r²SCAN is typically 20 to 30% too narrow, by our tests.", "With spin–orbit coupling a gap in r²SCAN is usually too narrow, so it needn't be nearer the real one than the gap without."], "caution": "The crystal's structure or ground state is in some doubt; see the notes after the results.", "values": {"filled_shells": {"Pb 6s": {"electrons_per_atom": 1.7, "centre_eV": -5.95, "lower_mark_eV": -7.7, "upper_mark_eV": -0.7}, "Pb 6p": {"electrons_per_atom": 1.2, "centre_eV": -2.51, "lower_mark_eV": -5.3, "upper_mark_eV": -0.6}, "O 2p": {"electrons_per_atom": 4.9, "centre_eV": -2.2, "lower_mark_eV": -5.4, "upper_mark_eV": -0.6}}, "shares_within_0.3_eV_of_the_valence_band_top_percent": {"O 2p": 63, "Pb 6s": 20, "Pb 6p": 14, "the rest": 2}, "shares_within_0.3_eV_of_the_conduction_band_bottom_percent": {"Pb 6p": 69, "O 2p": 14, "Pb 6s": 3, "the rest": 14}, "shares_of_the_highest_filled_state_percent": {"O 2p": 66, "Pb 6s": 20, "Pb 6p": 12, "the rest": 2}, "shares_of_the_lowest_empty_state_percent": {"Pb 6p": 70, "O 2p": 12, "Pb 6s": 3, "the rest": 15}}, "structure": {"cell": {"a": 5.273, "b": 5.539, "c": 10.848}, "sites": [["Pb", "4a", 0.24, 0.0077, 0.0012], ["Pb", "4a", 0.2471, 0.4472, 0.7498], ["O", "4a", 0.1405, 0.9457, 0.2999], ["O", "4a", 0.1473, 0.3674, 0.551]], "relaxed_in": "r²SCAN", "starting_structure": "a calculated one from the Alexandria database"}, "ground_state": {"method": "r²SCAN", "program": "our DFT code", "energy_above_hull_meV_per_atom": 75, "magnetic_order": "none"}, "notes_on_the_results": {"notes": ["The remaining notes are on the crystal's structure and ground state.", "The crystal lies 75 meV per atom above another structure of this formula, a measured one (COD 9012701) in space group P4/nmm."]}, "run_times": {"this_property": ["Our DFT code, r²SCAN single point with density of states (16 atoms, 75 k-points, 550-point k-mesh for the density of states): 81 s on 16 vCPUs (Intel Xeon)."]}}